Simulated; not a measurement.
{"material": "amorphous Ge₈₆Ti₁₄ oxide", "family": "optical oxide films and glasses", "design": {"base": "Ge", "second": "Ti", "second_percent": 14, "third": null, "third_percent": 0, "fourth": null, "fourth_percent": 0}, "nominal_atomic_percent": {"Ge": 28.67, "O": 66.67, "Ti": 4.67}, "method": "One cell of this glass, which learned potentials quenched from the melt and DFT then relaxed. One cell's values scatter about the glass's. Springs kept the hot anions from pairing. So fast a quench leaves more disorder than a real glass has, and the composition may really crystallise or unmix. VASP then calculated the cells in r²SCAN+rVV10 at one k-point, without spin. A cell counts as relaxed if no force is over 0.15 eV/Å. A learned potential proposes how the ions follow a strain or a field, and directions in which it slides are pinned. That can leave one cell's modulus a fifth too high. The moduli are Voigt's averages, an upper bound. Neighbours are counted within 1.32 times the cation's usual distance to its three nearest anions, and their means are over the cations. The mean bond length averages each kind of bond's median. The formation energy is from the elements' crystals and molecules, whose runs had their own cutoff and k-meshes, with no correction. The electrons' responses are plain r²SCAN's. The spectrum is of independent electrons on a finer mesh, with the empty bands raised by HSE06's shift. Tauc's line is fitted where α is 30,000 to 200,000 per cm, and no gap is given where it ends well below the cells' lowest transitions. The index is at 633 nm, from ε∞ in a finite field, with that spectrum's dispersion.", "check_against_measurements": {"summary": "Against measurements on dense films and bulk glasses of oxides and oxynitrides, this method's mean error, and its root-mean-square error in a change, were: density 1% low and 5% (45 cases); Young's modulus 18% low and 21% (29 cases); index 1% high and 3% (34 cases); dielectric constant κ 3% low and 37% (76 cases); Tauc gap 13% low and 23% (31 cases, and 1 with no value). Over amorphous materials of all sorts, they were 1% high and 2% for 50 bond lengths, and 1% high and 13% for 53 coordination numbers. No formation energy or thermal conductivity was compared.", "properties": {"density": {"bar": "met", "least_change_taken_as_resolved": "12%"}, "Young's modulus": {"bar": "missed, with an error in a change of 21% (23% among films), against a bar of 11% and 64% for predicting no change", "least_change_taken_as_resolved": "26%"}, "refractive index": {"bar": "missed, with an error in a change of 4.1% among films, against a bar of 3.5% and 19% for predicting no change", "least_change_taken_as_resolved": "7%"}, "dielectric constant κ": {"bar": "missed, with an error in a change of 37% (45% among films), against a bar of 15% and 90% for predicting no change", "least_change_taken_as_resolved": "57%"}, "Tauc gap": {"bar": "missed, with an error in a change of 23%, against a bar of 9% and 39% for predicting no change", "least_change_taken_as_resolved": "26%"}, "mean bond length": {"bar": "missed, with an error in a change of 2.7% among films, against a bar of 2% and 22% for predicting no change", "least_change_taken_as_resolved": "4%"}, "mean coordination number": {"bar": "missed, with an error in a change of 13% (15% among films), against a bar of 10% and 69% for predicting no change", "least_change_taken_as_resolved": "17%"}}}, "atoms_in_the_cell": {"Ge": 28, "O": 66, "Ti": 5}, "density_g_per_cm3": 3.69, "youngs_modulus_gpa": 47.054, "mean_coordination": 4.121, "mean_bond_length_angstrom": 1.762, "formation_energy_ev_per_atom": -1.944, "static_dielectric_constant": 6.796, "refractive_index": 1.716, "tauc_gap_ev": 4.931, "bulk_modulus_gpa": 33.731, "shear_modulus_gpa": 18.562, "electronic_dielectric_constant": 2.869, "hse06_gap_between_levels_at_gamma_ev": 4.897, "failures": [], "structure_from_the_learned_potential": {"cubic_cell_side_angstrom": 11.463, "positions_angstrom": {"Ge": [[1.893, 10.924, 3.925], [3.811, 11.16, 8.075], [4.478, 7.477, 0.526], [2.955, 8.068, 4.974], [4.729, 2.37, 9.147], [9.22, 3.435, 9.119], [9.266, 3.661, 0.642], [5.376, 0.603, 0.303], [0.374, 9.653, 10.218], [6.654, 7.245, 7.93], [9.738, 8.125, 0.457], [7.028, 2.735, 7.085], [5.616, 7.191, 3.646], [1.158, 4.013, 0.722], [10.261, 5.884, 5.215], [6.914, 9.42, 10.705], [5.67, 2.2, 3.093], [3.544, 6.613, 7.508], [1.367, 5.474, 3.433], [6.942, 10.163, 7.466], [9.792, 0.235, 8.615], [9.305, 1.108, 2.297], [3.31, 5.075, 10.058], [0.702, 10.862, 6.68], [3.178, 10.153, 11.093], [2.584, 2.613, 3.065], [8.755, 3.701, 3.566], [5.552, 5.116, 5.781]], "O": [[2.745, 0.902, 3.416], [2.538, 6.071, 8.824], [4.915, 7.386, 8.249], [6.685, 9.121, 8.994], [9.776, 8.258, 2.181], [9.63, 9.756, 4.378], [10.967, 3.812, 0.29], [0.968, 9.837, 2.931], [0.798, 0.124, 5.11], [4.587, 7.233, 2.249], [6.305, 1.997, 8.504], [9.169, 7.236, 5.224], [8.544, 9.165, 11.202], [7.357, 10.442, 5.64], [1.88, 3.896, 4.073], [9.694, 1.8, 9.383], [6.725, 5.966, 6.709], [9.917, 2.382, 3.37], [8.199, 3.809, 7.763], [11.341, 8.758, 0.148], [8.202, 11.186, 8.153], [7.167, 2.931, 3.703], [4.638, 1.841, 10.794], [3.577, 1.432, 8.225], [0.03, 9.236, 6.547], [7.039, 8.188, 3.656], [2.434, 7.728, 6.664], [4.248, 3.182, 2.947], [2.997, 9.779, 4.669], [11.435, 6.228, 6.45], [5.754, 3.417, 6.103], [2.13, 6.963, 3.927], [4.079, 11.015, 0.864], [2.045, 4.088, 10.695], [3.104, 8.468, 0.1], [1.554, 5.428, 1.684], [7.912, 1.627, 6.089], [10.438, 10.56, 9.739], [10.209, 7.551, 8.539], [4.262, 5.91, 11.256], [10.362, 11.267, 1.916], [5.973, 8.258, 0.124], [10.331, 4.77, 8.93], [3.895, 5.399, 6.305], [8.752, 4.597, 2.04], [8.036, 0.305, 3.183], [5.297, 10.808, 7.203], [6.109, 1.518, 1.564], [7.63, 6.556, 9.183], [11.125, 5.661, 3.701], [1.095, 8.614, 9.015], [9.673, 6.527, 11.268], [4.671, 7.763, 5.025], [5.533, 0.952, 4.32], [8.436, 4.046, 10.611], [4.413, 4.083, 9.114], [1.585, 10.774, 10.825], [9.111, 4.528, 5.055], [6.635, 11.117, 11.024], [8.866, 1.961, 0.849], [1.704, 2.579, 1.56], [11.02, 0.48, 7.401], [5.86, 5.499, 4.088], [2.299, 10.666, 7.376], [4.097, 10.356, 9.612], [7.371, 8.48, 6.826]], "Ti": [[0.282, 7.768, 7.562], [8.221, 8.708, 4.958], [10.597, 9.741, 2.865], [7.248, 0.577, 4.771], [9.398, 6.257, 9.484]]}}, "structure_relaxed_by_dft": {"cubic_cell_side_angstrom": 11.442, "positions_angstrom": {"Ge": [[1.912, 10.915, 3.904], [3.806, 11.14, 8.049], [4.462, 7.467, 0.529], [2.958, 8.069, 4.966], [4.717, 2.373, 9.117], [9.194, 3.432, 9.104], [9.231, 3.654, 0.638], [5.369, 0.616, 0.302], [0.375, 9.627, 10.207], [6.639, 7.228, 7.922], [9.716, 8.088, 0.472], [7.017, 2.717, 7.067], [5.616, 7.177, 3.645], [1.144, 4.0, 0.715], [10.248, 5.866, 5.229], [6.902, 9.405, 10.687], [5.656, 2.212, 3.097], [3.528, 6.595, 7.489], [1.36, 5.487, 3.421], [6.93, 10.131, 7.438], [9.77, 0.232, 8.601], [9.287, 1.085, 2.278], [3.297, 5.069, 10.037], [0.697, 10.849, 6.656], [3.172, 10.149, 11.075], [2.578, 2.63, 3.075], [8.745, 3.685, 3.572], [5.531, 5.092, 5.77]], "O": [[2.767, 0.918, 3.418], [2.514, 6.066, 8.809], [4.895, 7.373, 8.238], [6.666, 9.095, 8.974], [9.743, 8.221, 2.199], [9.641, 9.76, 4.367], [10.933, 3.792, 0.274], [1.003, 9.813, 2.909], [0.795, 0.129, 5.08], [4.57, 7.24, 2.259], [6.303, 1.983, 8.496], [9.17, 7.23, 5.25], [8.534, 9.14, 11.188], [7.362, 10.417, 5.62], [1.87, 3.914, 4.081], [9.672, 1.797, 9.373], [6.701, 5.934, 6.713], [9.903, 2.356, 3.362], [8.192, 3.799, 7.732], [11.321, 8.729, 0.166], [8.181, 11.148, 8.147], [7.156, 2.92, 3.72], [4.615, 1.845, 10.766], [3.572, 1.438, 8.177], [0.029, 9.216, 6.526], [7.043, 8.178, 3.651], [2.422, 7.723, 6.65], [4.242, 3.214, 2.969], [3.014, 9.783, 4.672], [11.427, 6.202, 6.465], [5.725, 3.39, 6.097], [2.115, 6.988, 3.904], [4.076, 11.0, 0.878], [2.032, 4.072, 10.664], [3.088, 8.46, 0.1], [1.54, 5.428, 1.67], [7.905, 1.606, 6.077], [10.417, 10.527, 9.718], [10.193, 7.568, 8.528], [4.253, 5.893, 11.244], [10.359, 11.226, 1.904], [5.966, 8.238, 0.13], [10.315, 4.763, 8.911], [3.864, 5.381, 6.276], [8.723, 4.585, 2.045], [8.002, 0.286, 3.149], [5.289, 10.78, 7.169], [6.092, 1.553, 1.556], [7.625, 6.538, 9.171], [11.094, 5.672, 3.699], [1.113, 8.592, 9.003], [9.655, 6.49, 11.256], [4.678, 7.751, 5.032], [5.513, 0.946, 4.314], [8.39, 4.034, 10.587], [4.414, 4.092, 9.086], [1.575, 10.77, 10.804], [9.097, 4.511, 5.067], [6.637, 11.105, 11.013], [8.839, 1.946, 0.835], [1.695, 2.572, 1.569], [10.985, 0.486, 7.373], [5.863, 5.483, 4.078], [2.286, 10.636, 7.365], [4.106, 10.362, 9.601], [7.358, 8.45, 6.8]], "Ti": [[0.295, 7.76, 7.55], [8.23, 8.699, 4.942], [10.603, 9.701, 2.856], [7.23, 0.569, 4.746], [9.398, 6.259, 9.458]]}}, "run_times": ["melt and quench on the learned potential PET-MAD-S 1.6 (with VASP's single points, to correct its pressure), 6 runs (99 to 102 atoms): 6,159 to 11,941 s each on 4 vCPUs (AMD EPYC, Intel Xeon).", "r²SCAN+rVV10 relaxation in VASP, 6 runs (99 to 102 atoms): 1,072 to 2,729 s each on 16 vCPUs (AMD EPYC, Intel Xeon).", "r²SCAN response to a field in VASP, 4 runs (99 to 102 atoms): 2,887 to 5,015 s each on 16 vCPUs (AMD EPYC).", "r²SCAN response to a field in VASP (again, by damped steps, as the Born charges had missed their sum rule), 3 runs (99 to 102 atoms): 2,567 to 3,823 s each on 16 vCPUs (AMD EPYC, Intel Xeon).", "r²SCAN+rVV10 force constants in VASP, 4 runs (99 to 102 atoms): 1,531 to 2,238 s each on 16 vCPUs (AMD EPYC).", "r²SCAN+rVV10 elastic constants in VASP, 6 runs (99 to 102 atoms): 2,401 to 3,659 s each on 16 vCPUs (AMD EPYC, Intel Xeon).", "HSE06 levels in VASP, 4 runs (99 to 102 atoms): 272 to 546 s each on 16 vCPUs (AMD EPYC, Intel Xeon).", "r²SCAN optical spectrum in VASP, 4 runs (99 to 102 atoms): 766 to 1,309 s each on 16 vCPUs (AMD EPYC, Intel Xeon)."]}